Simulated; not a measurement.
{"title": "Later ligand exchange, on hydroxylated α-Al₂O₃(0001), with 15.3 bridging OH per nm²: first MgCp₂ binds at O–H and loses Cp as CpH; and in this step the grafted group loses Cp as CpH to another O–H", "sort": "later ligand exchange", "process": "Steps of this sort occur in a precursor's half-cycle of atomic layer deposition. These molecules and this surface are one of many combinations that were calculated for comparison, and need not be a working process.", "equation": "O–H* + O–Mg(C₅H₅)* → (O)₂Mg* + CpH", "notation": "A star marks what is bound to the surface. The atoms before a grafted atom count the surface's hydrogens that its ligands have taken, and it may be bonded to more. Cp is cyclopentadienyl.", "surface": "hydroxylated α-Al₂O₃(0001), with 15.3 bridging OH per nm², carrying the product of O–H* + MgCp₂ → O–Mg(C₅H₅)* + CpH. Its Mg atom is bonded to one O and two OH of the face's own", "molecules": ["MgCp₂, bis(cyclopentadienyl)magnesium", "CpH, cyclopentadiene"], "series": [{"series": "on several surfaces: first MgCp₂ binds at X–H and loses Cp as CpH; and in this step the grafted group loses Cp as CpH to another X–H", "what_changes": "the surface", "here": "hydroxylated α-Al₂O₃(0001), with 15.3 bridging OH per nm²"}, {"series": "on hydroxylated α-Al₂O₃(0001), with 15.3 bridging OH per nm²: first M(C₅H₅)₂ binds at O–H and loses Cp as CpH; and in this step the grafted group loses Cp as CpH to another O–H", "what_changes": "the central atom M", "here": "Mg"}, {"series": "on hydroxylated α-Al₂O₃(0001), with 15.3 bridging OH per nm²: MgCp₂ loses one Cp after another, the first as it arrives from the gas", "what_changes": "the number of ligands already lost", "here": 1}], "method": {"slab": "The slab was cut from the bulk crystal, with 4 Al–O₃–Al layers, of which the lowest is held. Each outer Al was replaced by three H. Its back is bare and relaxed. The cell has r²SCAN+rVV10's own lattice constants. For this record DFT relaxed all but the 35 held atoms of the slab's 164 (Al₄₉MgC₅H₂₅O₈₄), in a periodic cell of 12.58 by 12.58 Å at 120° (1.37 nm²) that is 22.5 Å high.", "dft": "Plane-wave PAW DFT in our DFT code, with a cutoff of 540 eV (around which the plane waves fade out), the Γ point alone, Gaussian smearing of 0.01 eV and a dipole correction. Each gas is one molecule in a box, at the same cutoff. Structures were converged on r²SCAN+rVV10's own forces, to 0.03 eV/Å unless a doubt says otherwise, by our optimiser, in which a learned potential only chooses the next point. Each energy is then a single point with a search for lower electronic states, magnetic ones included. The values in HSE06-D3(BJ), rev-vdW-DF2, RPBE and ωB97M-V are such single points on r²SCAN+rVV10's structures, and not those methods' own minima or saddles. RPBE has no dispersion term, so can put a state that dispersion binds, as it does a large adsorbed molecule, far too high.", "search": "Paths were searched with the potential PET-MAD (PET-MAD-S 1.6, learned from r²SCAN without spin), with D3(BJ) added. From 18 choices of reacting atoms it relaxed 206 poses with the bonds half made, tried to climb from 29 of them to saddles, and drove the bonds from 20 other starts, and found 42 paths, repeats included. The choices were of these sorts: at an OH bonded to two Al and one Mg, with that group's own hydrogen; at an OH bonded to two Al, with that group's own hydrogen; at an OH bonded to two Al and one Mg, with the proton of a neighbour, an OH bonded to two Al; at an OH bonded to two Al, with the proton of a neighbour, an OH bonded to two Al; at an OH bonded to two Al and one Mg, with the proton of a neighbour, an OH bonded to two Al and one Mg. A second learned potential made 148 further searches for saddles. 6 of the lowest paths were then tried in DFT. The record gives one that runs downhill from the gas if there is one, and otherwise the lowest, preferring those without side reactions. Each saddle has a negative curvature in DFT, and was followed down on both sides. A lower path, or another reaction altogether, may exist.", "zero_point_terms": "They are harmonic, from the vibrations of 15 atoms at and around the reacting bonds, with all the others held. Each is for r²SCAN+rVV10's own states, and needn't suit a method whose value is between others.", "warnings": "The optimiser's points go through the program's interface for dynamics, which can warn of a trajectory's energy whenever the search jumps to an unrelated structure. A real change of electronic state at a given structure shows against its single point, and is then listed as a doubt."}, "known_errors": ["This sort of step missed our check against measurements. Against 4 measured apparent activation energies, of silanes with silica's OH and of water with Al–CH₃, with zero-point terms added, r²SCAN+rVV10 was off by 0.27 eV on average (31% of their mean size), and too low in 2. On the same structures the error was 0.26 eV (30%) in HSE06-D3(BJ), 0.28 eV (33%) in rev-vdW-DF2, 0.48 eV (56%) in RPBE. Of 5 differences over 0.3 eV between those cases, r²SCAN+rVV10 had the right sign in 3, and was off by 0.45 eV (55%) on average. One reference was measured in supercritical CO₂, and one is our slope through two measured rates. No barrier of a metal precursor, or on a nitride, was checked. As a rough test of energies, one molecule's ligand exchanges in r²SCAN+rVV10 released this share of a whole cycle's measured heat, which includes the film's condensation: 72% for Al₂O₃.", "In 97 random steps of this kind, searched with one potential, a second search with twice the tries found a path more than 0.1 eV lower, or one with no barrier, in 16, where barriers averaged 0.9 eV. Three slower ones hadn't ended, and neither search can find a mechanism that wasn't among its routes.", "On our structures, mostly of non-metals, VASP's single points repeated 133 of r²SCAN+rVV10's barriers to 0.008 eV on average (1% of their mean size), and 159 reaction energies to 0.012 eV (1%). A finer k-mesh moved such values by under 0.01 eV on average (under 1%), and by 0.17 eV at most.", "Energies are electronic ones, extrapolated to no smearing, with no zero-point, thermal or entropy terms and no spin–orbit coupling. They hold for this slab and coverage, and the slab's size wasn't varied for this case."], "reacting_bonds": {"site_and_mechanism": "at an OH bonded to two Al and one Mg, with that group's own hydrogen", "bonds_to_form": ["H144–C155"], "bonds_to_break": ["O124–H144"], "bonds_free_to_break_or_stay": ["Mg154–C155", "Mg154–C156", "Mg154–C157", "Mg154–C158", "Mg154–C159"]}, "outcome": "One saddle was found on the path. The path's largest rise is from the surface before the step to the products apart.", "values": [{"quantity": "barrier", "definition": "The energy of the saddle less that of the surface before the step.", "eV": {"r²SCAN+rVV10": 0.87, "HSE06-D3(BJ)": 0.88, "rev-vdW-DF2": 0.74, "RPBE": 0.93, "ωB97M-V": 1.01}, "agreement": "The slab's 4 methods with dispersion span 0.27 eV, or 31% of r²SCAN+rVV10's value.", "zero_point_term_to_add_eV": {"r²SCAN+rVV10": -0.1}}, {"quantity": "reverse barrier", "definition": "The energy of the saddle less that of the path's end.", "eV": {"r²SCAN+rVV10": 0.08, "HSE06-D3(BJ)": 0.14, "rev-vdW-DF2": 0.08, "RPBE": 0.21, "ωB97M-V": 0.27}, "agreement": "The slab's 4 methods with dispersion span 0.19 eV.", "zero_point_term_to_add_eV": {"r²SCAN+rVV10": -0.09}}, {"quantity": "largest rise", "definition": "Each method's own largest rise from one state to a later one, between the reactants and the products, among the states that it calculated. In r²SCAN+rVV10 it's from the surface before the step to the products apart.", "eV": {"r²SCAN+rVV10": 1.69, "HSE06-D3(BJ)": 1.65, "rev-vdW-DF2": 1.45, "RPBE": 0.93, "ωB97M-V": 1.65}, "agreement": "The slab's 4 methods with dispersion span 0.24 eV, or 14% of r²SCAN+rVV10's value.", "zero_point_term_to_add_eV": {"r²SCAN+rVV10": -0.04}}, {"quantity": "reaction energy", "definition": "The energy of the products apart less that of the surface before the step. It's negative where the step releases energy. The surface after was relaxed from this path's end, and may not be in its lowest form.", "eV": {"r²SCAN+rVV10": 1.69, "HSE06-D3(BJ)": 1.65, "rev-vdW-DF2": 1.45, "RPBE": 0.91, "ωB97M-V": 1.65}, "agreement": "The slab's 4 methods with dispersion agree on the sign, and span 0.24 eV, or 14% of r²SCAN+rVV10's value. RPBE, without dispersion, has the same sign as r²SCAN+rVV10.", "zero_point_term_to_add_eV": {"r²SCAN+rVV10": -0.04}}, {"quantity": "reaction energy before anything leaves", "definition": "The energy of the path's end less that of the surface before the step.", "eV": {"r²SCAN+rVV10": 0.79, "HSE06-D3(BJ)": 0.74, "rev-vdW-DF2": 0.66, "RPBE": 0.72, "ωB97M-V": 0.74}, "agreement": "The slab's 4 methods with dispersion agree on the sign, and span 0.13 eV, or 16% of r²SCAN+rVV10's value. RPBE, without dispersion, has the same sign as r²SCAN+rVV10.", "zero_point_term_to_add_eV": {"r²SCAN+rVV10": -0.01}}, {"quantity": "desorption energy of what leaves", "definition": "The energy of the products apart less that of the path's end. It includes the surface's relaxation afterwards, and no barrier to it was searched for.", "eV": {"r²SCAN+rVV10": 0.9, "HSE06-D3(BJ)": 0.91, "rev-vdW-DF2": 0.8, "RPBE": 0.18, "ωB97M-V": 0.91}, "agreement": "The slab's 4 methods with dispersion agree on the sign, and span 0.11 eV, or 12% of r²SCAN+rVV10's value. RPBE, without dispersion, has the same sign as r²SCAN+rVV10.", "zero_point_term_to_add_eV": {"r²SCAN+rVV10": -0.04}}], "rate_constants": {"about": "log₁₀ of rates in s⁻¹ over one saddle at one site, by harmonic transition-state theory. Each takes its method's energies, and r²SCAN+rVV10's quantum vibrations of the atoms that the zero-point terms cover, with those under 50 cm⁻¹ raised to that. The spread is that of the methods with dispersion. It isn't the whole error, since tunnelling, other paths, anharmonic motion and the other atoms' entropy are left out. None is given where a barrier is too low for the theory, or from a molecule that the method binds by under 3kT. They haven't been checked against measurements, and aren't rates of growth or etching.", "tables": [{"of": "From the surface before the step over the saddle. The products lie above this saddle, so the whole step can be far slower.", "rates": [{"celsius": 100, "log10_per_second": {"r²SCAN+rVV10": 2.0, "HSE06-D3(BJ)": 1.8, "rev-vdW-DF2": 3.7, "RPBE": 1.2, "ωB97M-V": 0.1}, "spread_in_decades": 3.6}, {"celsius": 200, "log10_per_second": {"r²SCAN+rVV10": 4.2, "HSE06-D3(BJ)": 4.1, "rev-vdW-DF2": 5.6, "RPBE": 3.6, "ωB97M-V": 2.7}, "spread_in_decades": 2.9}, {"celsius": 300, "log10_per_second": {"r²SCAN+rVV10": 5.7, "HSE06-D3(BJ)": 5.5, "rev-vdW-DF2": 6.8, "RPBE": 5.1, "ωB97M-V": 4.4}, "spread_in_decades": 2.4}, {"celsius": 400, "log10_per_second": {"r²SCAN+rVV10": 6.7, "HSE06-D3(BJ)": 6.6, "rev-vdW-DF2": 7.6, "RPBE": 6.2, "ωB97M-V": 5.6}, "spread_in_decades": 2.0}]}, {"of": "Backwards from the path's end over the saddle. The molecule can desorb instead, so this doesn't rank gases by how readily they react.", "rates": [{"celsius": 100, "log10_per_second": {"r²SCAN+rVV10": null, "HSE06-D3(BJ)": 11.4, "rev-vdW-DF2": null, "RPBE": 10.6, "ωB97M-V": 9.7}}, {"celsius": 200, "log10_per_second": {"r²SCAN+rVV10": null, "HSE06-D3(BJ)": 11.6, "rev-vdW-DF2": null, "RPBE": 10.9, "ωB97M-V": 10.2}}, {"celsius": 300, "log10_per_second": {"r²SCAN+rVV10": null, "HSE06-D3(BJ)": 11.7, "rev-vdW-DF2": null, "RPBE": 11.1, "ωB97M-V": 10.6}}, {"celsius": 400, "log10_per_second": {"r²SCAN+rVV10": null, "HSE06-D3(BJ)": 11.8, "rev-vdW-DF2": null, "RPBE": null, "ωB97M-V": 10.8}}]}]}, "notes": ["A separate search over sites and conformers found no product of this equation alone that lies more than 0.05 eV below this path's."], "states": {"about": "All of these are r²SCAN+rVV10's, unless a key names another method. An atom's number is its place in the cell, and a bonded neighbour is any atom within about 1.3 times the sum of the covalent radii, which at a saddle can be a mere contact. Energies count from the surface before the step, with any arriving gas far away. An imaginary wavenumber is from DFT's curvature along a direction that the optimiser's model gave, so its size is a lower limit. A slab's gap and edges are those of the whole thin slab at its k-points, surface states and underside included, so they aren't the material's own. Where a molecule has no bound empty level, its LUMO is a state of its box. The dipole is the whole cell's, and is positive where its positive end is on top.", "in_order": [{"state": "the surface before the step", "is": "a minimum", "energy_eV": 0.0, "lengths_Å": {"H144–C155": 4.12, "O124–H144": 0.96, "Mg154–C155": 2.45, "Mg154–C156": 2.43, "Mg154–C157": 2.43, "Mg154–C158": 2.45, "Mg154–C159": 2.45}, "bonded_neighbours_Å": {"O124": "H144 0.96, Al110 1.87, Al103 2.02, Mg154 2.03", "H144": "O124 0.96", "Mg154": "O128 1.88, O116 2.02, O124 2.03, C156 2.43, C157 2.43, C158 2.45, C155 2.45, C159 2.45", "C155": "H160 1.08, C159 1.41, C156 1.41, Mg154 2.45", "C156": "H161 1.08, C155 1.41, C157 1.42, Mg154 2.43", "C157": "H162 1.08, C158 1.41, C156 1.42, Mg154 2.43", "C158": "H163 1.08, C157 1.41, C159 1.42, Mg154 2.45", "C159": "H164 1.08, C155 1.41, C158 1.42, Mg154 2.45"}, "bader_charges_e": {"O124": -1.48, "H144": 0.59, "Mg154": 1.75, "C155": -0.14, "C156": -0.2, "C157": -0.17, "C158": -0.17, "C159": -0.19}, "gap_eV": {"r²SCAN+rVV10": 4.18, "HSE06-D3(BJ)": 4.58}, "band_edges_from_the_vacuum_eV": {"r²SCAN+rVV10": {"highest_filled": -5.3, "lowest_empty": -1.12}, "HSE06-D3(BJ)": {"highest_filled": -5.76, "lowest_empty": -1.17}}, "dipole_e_Å": 0.25}, {"state": "the path's start", "is": "a minimum", "energy_eV": 0.01, "lengths_Å": {"H144–C155": 2.4, "O124–H144": 0.97, "Mg154–C155": 2.53, "Mg154–C156": 2.49, "Mg154–C157": 2.41, "Mg154–C158": 2.38, "Mg154–C159": 2.45}}, {"state": "the saddle", "is": "a saddle", "energy_eV": 0.87, "lengths_Å": {"H144–C155": 1.23, "O124–H144": 1.52, "Mg154–C155": 3.01, "Mg154–C156": 3.22, "Mg154–C157": 2.88, "Mg154–C158": 2.46, "Mg154–C159": 2.62}, "angles_deg": {"O124–H144–C155": 161, "Mg154–C155–H144": 49}, "imaginary_wavenumber_per_cm": 306, "bonded_neighbours_Å": {"O124": "Al110 1.79, Al103 1.88, Mg154 1.89", "H144": "C155 1.23", "Mg154": "O128 1.85, O124 1.89, O116 1.94, C158 2.46, C159 2.62", "C155": "H160 1.09, H144 1.23, C156 1.46, C159 1.46", "C156": "H161 1.08, C157 1.37, C155 1.46", "C157": "H162 1.08, C156 1.37, C158 1.45", "C158": "H163 1.08, C159 1.38, C157 1.45, Mg154 2.46", "C159": "H164 1.08, C158 1.38, C155 1.46, Mg154 2.62"}, "bader_charges_e": {"O124": -1.61, "H144": 0.33, "Mg154": 1.74, "C155": -0.15, "C156": -0.05, "C157": -0.09, "C158": -0.19, "C159": -0.1}, "gap_eV": {"r²SCAN+rVV10": 3.97, "HSE06-D3(BJ)": 5.02}, "dipole_e_Å": 0.75}, {"state": "the path's end", "is": "a minimum", "energy_eV": 0.79, "lengths_Å": {"H144–C155": 1.1, "O124–H144": 2.33, "Mg154–C155": 3.23, "Mg154–C156": 3.5, "Mg154–C157": 3.14, "Mg154–C158": 2.54, "Mg154–C159": 2.61}, "bonded_neighbours_Å": {"O124": "Al110 1.76, Al103 1.84, Mg154 1.85", "H144": "C155 1.10", "Mg154": "O124 1.85, O128 1.85, O116 1.92, C158 2.54, C159 2.61", "C155": "H160 1.10, H144 1.10, C156 1.49, C159 1.49", "C156": "H161 1.08, C157 1.35, C155 1.49", "C157": "H162 1.08, C156 1.35, C158 1.46", "C158": "H163 1.08, C159 1.36, C157 1.46, Mg154 2.54", "C159": "H164 1.08, C158 1.36, C155 1.49, Mg154 2.61"}, "bader_charges_e": {"O124": -1.69, "H144": 0.13, "Mg154": 1.74, "C155": -0.01, "C156": -0.05, "C157": -0.04, "C158": -0.14, "C159": -0.11}, "gap_eV": {"r²SCAN+rVV10": 3.04, "HSE06-D3(BJ)": 4.24}, "dipole_e_Å": 1.07}, {"state": "the surface after the step", "is": "a minimum", "bonded_neighbours_Å": {"O124": "Al110 1.77, Al103 1.84, Mg154 1.82", "Mg154": "O124 1.82, O128 1.83, O116 1.89"}, "bader_charges_e": {"O124": -1.7, "Mg154": 1.74}, "gap_eV": {"r²SCAN+rVV10": 4.62, "HSE06-D3(BJ)": 5.39}, "band_edges_from_the_vacuum_eV": {"r²SCAN+rVV10": {"highest_filled": -5.28, "lowest_empty": -0.66}, "HSE06-D3(BJ)": {"highest_filled": -6.08, "lowest_empty": -0.69}}, "dipole_e_Å": 0.83}, {"state": "the leaving gas", "is": "a molecule of C₅H₆", "lengths_Å": {"H144–C155": 1.1}, "bonded_neighbours_Å": {"H144": "C155 1.10", "C155": "H144 1.10, H160 1.10, C156 1.50, C159 1.50", "C156": "H161 1.08, C157 1.35, C155 1.50", "C157": "H162 1.08, C156 1.35, C158 1.46", "C158": "H163 1.08, C159 1.35, C157 1.46", "C159": "H164 1.08, C158 1.35, C155 1.50"}, "bader_charges_e": {"H144": 0.03, "C155": 0.02, "C156": -0.05, "C157": -0.04, "C158": -0.04, "C159": -0.05}, "homo_lumo_gap_eV": {"r²SCAN+rVV10": 4.15, "HSE06-D3(BJ)": 5.0}}]}, "structures": {"about": "Positions in Å of the reacting groups and the atoms that hold them, with the vacuum along +z. The slab is periodic in its plane, so two bonded atoms may be printed a cell apart. The minima and saddles are r²SCAN+rVV10's.", "the path's start": "Al103 5.40 8.32 11.37; Al110 2.64 7.80 11.71; O124 4.18 7.39 12.67; H144 4.21 7.96 13.44; Mg154 4.39 5.59 13.63; C155 4.29 7.08 15.67; C156 3.20 6.18 15.74; C157 3.72 4.87 15.83; C158 5.13 4.95 15.80; C159 5.48 6.32 15.70; H160 4.22 8.16 15.64; H161 2.15 6.45 15.80; H162 3.15 3.95 15.91; H163 5.82 4.12 15.87; H164 6.49 6.73 15.65", "the saddle": "Al103 5.35 8.31 11.45; Al110 2.68 7.81 11.75; O124 4.18 7.45 12.64; H144 4.18 7.95 14.08; Mg154 4.42 5.70 13.33; C155 4.18 7.96 15.31; C156 2.86 7.39 15.58; C157 2.98 6.05 15.79; C158 4.39 5.71 15.79; C159 5.12 6.86 15.57; H160 4.42 8.98 15.59; H161 1.93 7.95 15.49; H162 2.18 5.34 15.94; H163 4.80 4.73 15.96; H164 6.19 6.95 15.50", "the path's end": "Al103 5.34 8.30 11.46; Al110 2.69 7.81 11.76; O124 4.19 7.47 12.63; H144 3.64 8.22 14.76; Mg154 4.43 5.74 13.23; C155 3.65 7.66 15.71; C156 2.39 6.87 15.85; C157 2.69 5.55 15.84; C158 4.14 5.39 15.73; C159 4.72 6.62 15.66; H160 3.79 8.39 16.51; H161 1.41 7.30 15.91; H162 2.00 4.72 15.90; H163 4.66 4.44 15.71; H164 5.77 6.84 15.57"}, "run_times": ["search for the lowest product with the learned potential PET-MAD and D3(BJ), 2 runs (164 to 175 atoms): 567 to 937 s each on 16 vCPUs (AMD EPYC).", "first guesses at the step's saddles with the learned potential PET-MAD and D3(BJ), 2 runs (164 to 175 atoms): 927 to 1,016 s each on 16 vCPUs (AMD EPYC).", "relaxations with a learned potential, and not DFT, 2 runs (153 to 164 atoms): 21 to 43 s each on one shared H100.", "checks of the proposed structures with the learned potential PET-MAD and D3(BJ), 3 runs (164 to 175 atoms): 66 to 151 s each on 8 vCPUs (AMD EPYC, Intel Xeon).", "r²SCAN+rVV10 relaxation in our DFT code, with the learned potential PET-MAD choosing the steps, 11 runs (153 to 164 atoms): 35 to 427 s each on 16 vCPUs (AMD EPYC, Intel Xeon).", "r²SCAN+rVV10 single point in our DFT code, with a search for lower electronic states, 15 runs (153 to 164 atoms): 46 to 288 s each on 16 vCPUs (AMD EPYC, Intel Xeon).", "r²SCAN+rVV10 relaxation of a molecule in our DFT code, with the learned potential PET-MAD choosing the steps, 3 runs (11 to 21 atoms): 18 to 70 s each on 8 vCPUs (AMD EPYC, Intel Xeon).", "r²SCAN+rVV10 single point of a molecule in our DFT code, with a search for lower electronic states, 3 runs (11 to 21 atoms): 28 to 93 s each on 8 vCPUs (AMD EPYC, Intel Xeon).", "search for the step's paths with the learned potential PET-MAD and D3(BJ) (164 atoms): 5,293 s on 16 vCPUs (AMD EPYC).", "searches for saddles and their ends with a learned potential, and not DFT, 3 runs (164 atoms): 15 to 260 s each on one shared H100.", "turning groups about their bonds, with no energies: 3 s on 4 vCPUs (AMD EPYC).", "r²SCAN+rVV10 search for saddles and their ends in our DFT code, with the learned potential PET-MAD choosing the steps (164 atoms): 1,102 s on 16 vCPUs (AMD EPYC).", "rev-vdW-DF2 single point of a molecule in our DFT code, with a search for lower electronic states (11 atoms): 24 s on 8 vCPUs (Intel Xeon).", "RPBE single point of a molecule in our DFT code, with a search for lower electronic states (11 atoms): 14 s on 8 vCPUs (AMD EPYC).", "HSE06-D3(BJ) single point of a molecule in our DFT code, with a search for lower electronic states (11 atoms): 32 s on 8 vCPUs (AMD EPYC).", "ωB97M-V single point of a molecule in our DFT code, with a search for lower electronic states (11 atoms): 83 s on 8 vCPUs (AMD EPYC).", "rev-vdW-DF2 single point in our DFT code, with a search for lower electronic states (164 atoms): 82 s on 16 vCPUs (AMD EPYC).", "RPBE single point in our DFT code, with a search for lower electronic states (164 atoms): 53 s on 16 vCPUs (AMD EPYC).", "HSE06-D3(BJ) single point in our DFT code, with a search for lower electronic states (164 atoms): 15 s on one H100.", "ωB97M-V single point in our DFT code, with a search for lower electronic states (164 atoms): 22 s on one H100.", "rev-vdW-DF2 single points on 3 structures in our DFT code, with a search for lower electronic states (164 atoms): 178 s on 16 vCPUs (AMD EPYC).", "RPBE single points on 3 structures in our DFT code, with a search for lower electronic states (164 atoms): 109 s on 16 vCPUs (Intel Xeon).", "HSE06-D3(BJ) single points on 3 structures in our DFT code, with a search for lower electronic states (164 atoms): 44 s on one H100.", "ωB97M-V single points on 3 structures in our DFT code, with a search for lower electronic states (164 atoms): 66 s on one H100.", "r²SCAN+rVV10 force constants by finite differences in our DFT code, 4 runs (153 to 164 atoms): 255 to 1,636 s each on 16 vCPUs (AMD EPYC, Intel Xeon 6975P-C).", "r²SCAN+rVV10 force constants by finite differences in our DFT code (11 atoms): 240 s on 8 vCPUs (Intel Xeon)."]}